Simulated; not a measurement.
{"material": "amorphous SiO₂/largely crystalline HfO₂ with an oxide layer of 50% In and 50% Sn", "family": "dipole layers between amorphous silica and largely crystalline hafnia", "design": {"dopant": "Sn", "codopant": "In", "share": 50}, "added_cations_1e14_per_cm2": {"In": 3.63, "Sn": 3.63}, "method": "Learned potentials made this structure. NEP89 quenched the two films, and PET-MAD relaxed them, and then, with every mass set to 25 u, melted the middle of the stack at 5000 K, held it at 3200 K for 4.5 ps, cooled it to 1400 K in 9 ps and then to 100 K, and relaxed it. r²SCAN at 500 eV (PAW, Γ point, dipole correction) then relaxed it for up to 12 steps, towards 0.12 eV/Å. Atoms tagged 0 stayed where the potentials put them, and those tagged 2 moved as one body. The undoped stacks' and crystalline oxides' values were calculated beforehand in the DFT code, with the same PAW files. A threshold shift is the vacuum step of a blank, which is the same stack with a layer of HfO₂, less this stack's.", "check_against_measurements": "This method missed its check: for six elements, differences between mean shifts were 0.32 V off, where 0.25 was allowed and predicting no change gives 0.44. That supports a large change's direction, and not its size. The other quantities are unchecked. No measured shift was compared for In. No measured shift was compared for Sn.", "limits": "There is no silicon channel, gate metal or fixed charge, and the layer was put at the interface by hand. The potentials have no explicit long-range electrostatics. PET-MAD's energies favour large dipoles more than r²SCAN's do, so it probably exaggerates differences between layers. The slab's free faces can set its gap. The melt's height is fixed by an assumed volume for each oxide, which the added thickness mostly repeats.", "note": "This is one small glass. Its step scatters from glass to glass by 0.6 to 1.2 V, depending on the layer, so only the mean of many is a prediction. A state's shares are as the DFT code divides it among the atoms, and another division would give other shares.", "zero_of_the_shifts": "The blank only adds HfO₂ to HfO₂, which should shift nothing, yet its vacuum step lies 0.26 ± 0.05 V from that of the stack with no layer, for an unknown cause. So the zero of these shifts is unsure by about that much, and those from the blank were mostly more negative than the measured ones. This layer's mean shift is negative from the blank and positive from the stack with no layer, so the calculation doesn't show which way it moves a threshold.", "threshold_shift_of_all_cells_V": {"mean": -0.106, "standard_error": 0.069, "cells": 125, "mean_from_the_stack_with_no_layer": 0.149}, "r2SCAN": {"vacuum_step_hafnia_less_silica_eV": -1.122, "slab_gap_eV": 2.156, "highest_filled_state_shares": {"Si": 0.0, "O": 0.94, "Hf": 0.05, "In": 0.0, "Sn": 0.0}, "lowest_empty_state_shares": {"Si": 0.01, "O": 0.55, "Hf": 0.03, "In": 0.34, "Sn": 0.07}, "threshold_shift_V": -0.421, "largest_force_left_eV_per_angstrom": 0.463, "dopants": {"In": {"effective_coordination_number": 4.25, "oxygen_bond_angstrom": 2.122, "share_of_its_oxygens_on_Si": 0.07, "share_of_its_oxygens_on_Hf": 0.64}, "Sn": {"effective_coordination_number": 4.85, "oxygen_bond_angstrom": 2.007, "share_of_its_oxygens_on_Si": 0.06, "share_of_its_oxygens_on_Hf": 0.71}}, "Si_O_Si_bridges": 44, "oxygens_on_one_Si": 8, "O_O_bonds": 0}, "structure_from_the_learned_potentials": {"cell_angstrom": [10.5, 10.5, 29.0], "elements": "Si O Si Si Si O O O O Si O O Si O O O O O Si O O Si O O Si Si O Si O Si O O O O Si O O Si O Si O O O Si Si O Si Si Si O Si O O O Si O O O O O O O O Si O O O O O Si O O Hf O Hf O O O O O O Hf O O O Hf Hf O Hf O O Hf Hf Hf O O Hf O Hf O O Hf Hf Hf O Hf O O O Hf O O Hf Hf Hf O O O O O O Hf O O Hf O O O O O O O O O O Hf O O Hf Hf O O O O O O O In O Sn In Sn O O O O O Sn O In Sn O In O O O", "tags": "0000100111000100000111001101100111011011100001101100001110011011110010002212121222122121222221112111211221222211221221211221112222211111121111111111111111111111111111", "positions_angstrom": [[8.664, 9.329, 6.173], [10.185, 8.838, 6.112], [7.684, 6.596, 6.026], [7.259, 2.282, 8.452], [7.973, 8.78, 11.554], [2.057, 10.131, 6.094], [5.978, 1.662, 7.658], [1.541, 3.745, 12.45], [2.784, 5.555, 11.276], [2.814, 2.386, 9.026], [9.453, 3.037, 5.179], [3.985, 9.291, 7.569], [4.941, 5.082, 6.199], [9.874, 10.195, 9.232], [10.035, 4.465, 7.428], [1.264, 8.725, 8.158], [8.048, 9.364, 7.693], [1.68, 3.224, 8.225], [7.469, 8.053, 8.492], [4.037, 9.933, 12.698], [3.552, 7.327, 9.416], [0.091, 7.596, 12.028], [6.226, 5.941, 5.683], [8.746, 0.332, 5.562], [5.284, 4.375, 9.118], [4.004, 6.452, 10.71], [8.416, 2.32, 7.336], [9.143, 0.684, 10.286], [4.164, 3.228, 9.241], [5.539, 1.998, 6.112], [4.389, 0.881, 5.842], [0.258, 5.99, 12.205], [0.208, 7.924, 10.424], [7.851, 1.43, 9.696], [3.386, 0.126, 6.883], [2.386, 2.037, 10.56], [0.622, 4.802, 9.94], [2.026, 5.938, 6.046], [8.674, 10.266, 11.556], [4.942, 9.018, 11.76], [6.765, 3.714, 9.033], [6.88, 1.986, 5.189], [7.811, 8.13, 5.424], [4.512, 8.522, 8.87], [0.859, 4.606, 8.342], [8.189, 1.765, 13.652], [1.305, 1.037, 11.235], [1.22, 8.806, 6.536], [1.252, 4.988, 11.426], [5.199, 5.424, 10.344], [9.922, 4.499, 5.799], [8.8, 5.603, 5.404], [1.813, 5.718, 7.647], [5.887, 7.891, 8.352], [0.303, 5.822, 16.462], [1.298, 0.735, 12.833], [6.521, 9.005, 12.206], [4.932, 5.23, 7.802], [3.539, 5.602, 5.581], [1.61, 10.128, 10.454], [10.312, 1.642, 10.87], [0.9, 5.006, 5.283], [4.842, 9.455, 10.176], [0.637, 9.211, 9.544], [7.857, 8.154, 10.06], [2.996, 5.744, 19.418], [4.967, 3.49, 5.888], [1.839, 7.519, 5.793], [10.202, 6.759, 17.65], [8.409, 1.913, 5.765], [7.998, 6.759, 7.64], [3.024, 1.074, 8.127], [6.116, 5.236, 22.295], [7.227, 3.487, 22.005], [1.791, 10.136, 19.375], [9.949, 10.484, 21.807], [8.811, 9.676, 15.787], [7.558, 1.738, 23.819], [3.234, 0.199, 15.513], [4.749, 1.734, 23.771], [9.948, 3.48, 21.803], [3.451, 10.484, 23.394], [3.903, 2.668, 14.72], [1.979, 10.483, 22.002], [7.229, 10.489, 22.005], [2.99, 6.45, 15.865], [0.864, 1.734, 22.284], [3.257, 3.047, 19.507], [0.866, 8.734, 22.287], [2.307, 8.735, 23.816], [2.306, 1.736, 23.81], [8.703, 3.484, 23.392], [0.866, 5.233, 22.285], [9.03, 3.76, 19.854], [8.412, 5.686, 19.916], [4.034, 0.36, 18.04], [6.116, 8.738, 22.293], [0.057, 2.069, 15.225], [0.002, 1.922, 17.237], [5.618, 5.424, 20.152], [4.7, 10.487, 21.811], [5.202, 10.354, 19.686], [3.69, 1.891, 16.537], [8.703, 10.486, 23.394], [7.56, 5.235, 23.821], [0.033, 8.823, 16.813], [10.001, 1.735, 23.763], [4.75, 5.235, 23.77], [1.978, 6.984, 22.003], [6.113, 1.737, 22.294], [1.157, 1.369, 20.102], [10.278, 3.618, 18.268], [3.452, 6.983, 23.395], [3.449, 3.484, 23.394], [9.785, 6.979, 19.693], [9.946, 6.983, 21.803], [4.75, 8.734, 23.766], [4.91, 3.311, 17.508], [2.306, 5.234, 23.816], [7.19, 3.688, 18.769], [6.94, 0.069, 18.568], [8.706, 6.984, 23.395], [7.56, 8.74, 23.82], [8.811, 1.839, 19.945], [1.845, 4.203, 18.893], [4.119, 7.217, 17.47], [4.698, 6.984, 21.81], [10.001, 5.232, 23.76], [4.698, 3.484, 21.811], [1.978, 3.486, 21.998], [10.002, 8.729, 23.763], [5.99, 8.594, 20.188], [0.718, 8.701, 20.191], [5.776, 1.736, 20.242], [3.432, 5.373, 14.354], [4.403, 7.06, 19.666], [0.503, 5.167, 20.145], [7.228, 6.988, 22.01], [2.385, 9.662, 13.86], [5.124, 3.554, 19.63], [9.02, 8.617, 18.746], [1.952, 2.448, 17.277], [0.989, 7.05, 15.611], [1.939, 9.029, 17.513], [0.689, 9.748, 15.107], [1.721, 5.128, 16.977], [3.307, 8.194, 15.008], [9.776, 0.411, 14.13], [9.026, 7.925, 12.452], [3.406, 3.812, 13.184], [8.851, 10.394, 19.734], [3.893, 9.185, 16.744], [7.026, 3.878, 15.146], [9.76, 4.969, 15.659], [5.092, 3.207, 12.368], [1.227, 8.372, 12.823], [5.954, 1.411, 15.929], [7.175, 10.385, 16.627], [5.803, 9.065, 16.258], [6.069, 2.336, 13.936], [6.836, 3.065, 16.968], [4.482, 7.452, 11.87], [9.026, 3.374, 14.711], [3.518, 9.028, 19.759], [8.421, 1.82, 16.784], [0.054, 0.072, 17.995]]}, "structure_after_r2SCAN": {"cell_angstrom": [10.5, 10.5, 29.0], "elements": "Si O Si Si Si O O O O Si O O Si O O O O O Si O O Si O O Si Si O Si O Si O O O O Si O O Si O Si O O O Si Si O Si Si Si O Si O O O Si O O O O O O O O Si O O O O O Si O O Hf O Hf O O O O O O Hf O O O Hf Hf O Hf O O Hf Hf Hf O O Hf O Hf O O Hf Hf Hf O Hf O O O Hf O O Hf Hf Hf O O O O O O Hf O O Hf O O O O O O O O O O Hf O O Hf Hf O O O O O O O In O Sn In Sn O O O O O Sn O In Sn O In O O O", "tags": "0000100111000100000111001101100111011011100001101100001110011011110010002212121222122121222221112111211221222211221221211221112222211111121111111111111111111111111111", "positions_angstrom": [[8.664, 9.329, 6.173], [10.185, 8.838, 6.112], [7.684, 6.596, 6.026], [7.259, 2.282, 8.452], [7.918, 8.794, 11.545], [2.057, 10.131, 6.094], [5.978, 1.662, 7.658], [1.355, 3.75, 12.36], [2.698, 5.55, 11.204], [2.829, 2.398, 9.004], [9.453, 3.037, 5.179], [3.985, 9.291, 7.569], [4.941, 5.082, 6.199], [9.849, 10.229, 9.192], [10.035, 4.465, 7.428], [1.264, 8.725, 8.158], [8.048, 9.364, 7.693], [1.68, 3.224, 8.225], [7.469, 8.053, 8.492], [4.006, 9.944, 12.732], [3.548, 7.321, 9.394], [0.006, 7.612, 11.966], [6.226, 5.941, 5.683], [8.746, 0.332, 5.562], [5.284, 4.382, 9.121], [3.954, 6.442, 10.703], [8.416, 2.32, 7.336], [9.127, 0.692, 10.275], [4.184, 3.219, 9.204], [5.539, 1.998, 6.112], [4.389, 0.881, 5.842], [0.164, 6.017, 12.151], [0.115, 7.95, 10.364], [7.821, 1.425, 9.697], [3.386, 0.126, 6.883], [2.384, 2.081, 10.523], [0.525, 4.829, 9.899], [2.026, 5.938, 6.046], [8.654, 10.264, 11.538], [4.88, 9.017, 11.776], [6.767, 3.72, 9.027], [6.88, 1.986, 5.189], [7.811, 8.13, 5.424], [4.512, 8.522, 8.87], [0.859, 4.606, 8.342], [7.87, 1.723, 13.459], [1.302, 1.089, 11.194], [1.22, 8.806, 6.536], [1.153, 5.023, 11.375], [5.162, 5.414, 10.359], [9.922, 4.499, 5.799], [8.8, 5.603, 5.404], [1.813, 5.718, 7.647], [5.887, 7.891, 8.352], [-0.02, 5.78, 16.213], [1.423, 0.881, 12.772], [6.47, 9.009, 12.206], [4.932, 5.23, 7.802], [3.539, 5.602, 5.581], [1.572, 10.161, 10.426], [10.288, 1.658, 10.85], [0.9, 5.006, 5.283], [4.803, 9.451, 10.186], [0.602, 9.239, 9.521], [7.821, 8.162, 10.058], [2.503, 5.749, 19.266], [4.967, 3.49, 5.888], [1.839, 7.519, 5.793], [9.873, 6.696, 17.424], [8.409, 1.913, 5.765], [7.998, 6.759, 7.64], [3.024, 1.074, 8.127], [5.629, 5.224, 22.073], [6.741, 3.474, 21.782], [1.402, 10.111, 19.147], [9.462, 10.471, 21.585], [8.409, 9.517, 15.62], [7.072, 1.724, 23.596], [2.881, 0.173, 15.482], [4.263, 1.721, 23.548], [9.461, 3.466, 21.581], [2.965, 10.471, 23.171], [3.57, 2.567, 14.653], [1.493, 10.47, 21.779], [6.743, 10.476, 21.783], [2.682, 6.422, 15.642], [0.378, 1.721, 22.062], [2.87, 3.066, 19.186], [0.379, 8.721, 22.064], [1.821, 8.722, 23.594], [1.82, 1.724, 23.588], [8.217, 3.471, 23.169], [0.379, 5.22, 22.063], [8.632, 3.842, 19.591], [7.961, 5.715, 19.635], [3.535, 0.358, 17.967], [5.63, 8.725, 22.071], [-0.42, 2.033, 15.251], [-0.53, 1.899, 17.354], [5.189, 5.399, 19.934], [4.213, 10.474, 21.588], [4.791, 10.321, 19.509], [3.191, 1.888, 16.493], [8.216, 10.473, 23.171], [7.074, 5.222, 23.599], [-0.305, 8.731, 16.57], [9.515, 1.722, 23.541], [4.264, 5.222, 23.547], [1.491, 6.971, 21.781], [5.627, 1.724, 22.072], [0.798, 1.39, 19.83], [9.808, 3.84, 17.949], [2.966, 6.97, 23.173], [2.963, 3.471, 23.172], [9.355, 6.988, 19.429], [9.46, 6.97, 21.581], [4.263, 8.721, 23.544], [4.565, 3.238, 17.303], [1.82, 5.221, 23.593], [6.798, 3.611, 18.579], [6.582, 0.057, 18.509], [8.219, 6.971, 23.172], [7.073, 8.727, 23.598], [8.809, 1.847, 19.197], [1.413, 4.216, 18.666], [3.722, 7.099, 17.314], [4.212, 6.971, 21.588], [9.515, 5.219, 23.538], [4.212, 3.471, 21.589], [1.492, 3.473, 21.776], [9.515, 8.716, 23.54], [5.551, 8.552, 19.987], [0.228, 8.726, 19.977], [5.358, 1.72, 20.038], [3.265, 5.335, 14.185], [3.967, 7.022, 19.44], [0.02, 5.144, 19.944], [6.741, 6.975, 21.788], [2.202, 9.758, 13.745], [4.732, 3.531, 19.41], [8.599, 8.574, 18.432], [1.437, 2.434, 17.142], [0.683, 7.037, 15.407], [1.576, 8.926, 17.341], [0.348, 9.696, 14.876], [1.397, 5.088, 16.733], [3.047, 8.189, 14.876], [9.319, 0.376, 14.185], [8.959, 7.933, 12.439], [3.19, 3.707, 13.107], [8.523, 10.344, 19.511], [3.505, 9.121, 16.657], [6.708, 3.732, 15.026], [9.453, 5.049, 15.273], [4.848, 3.094, 12.286], [1.177, 8.393, 12.682], [5.587, 1.218, 15.788], [6.838, 10.254, 16.569], [5.442, 8.92, 16.444], [5.753, 2.123, 13.834], [6.464, 2.881, 16.794], [4.41, 7.452, 11.865], [8.71, 3.376, 14.492], [3.094, 8.957, 19.562], [7.989, 1.568, 16.666], [-0.267, -0.049, 17.795]]}, "run_times": ["melt and quench of 2 cells with the learned potential PET-MAD, 64 runs (166 atoms): 2,500 to 6,075 s each on 4 vCPUs (AMD EPYC, Intel Xeon).", "r²SCAN relaxation, 127 runs (166 atoms): 131 to 1,155 s each on 16 vCPUs (AMD EPYC, Intel Xeon).", "HSE06 single point, 4 runs (166 atoms): 437 to 1,219 s each on 16 vCPUs (AMD EPYC, Intel Xeon)."]}